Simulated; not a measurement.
{"formula": "K2AgVS4", "space_group": "Fddd", "property": "relaxed structure and ground state", "method": {"name": "PBEsol", "program": "VASP 6.6.1", "in_general": "The crystal is relaxed with density functional theory in VASP, a plane-wave PAW code, using PBEsol, a GGA functional, with spin. DFT starts from a learned potential's guess (PET-MAD or PET-OMat) where that lies near the starting structure, and from the starting structure too where the guess goes far. A few collinear magnetic orders are tried wherever a moment survives, and the relaxation keeps the starting symmetry unless such an order lowers it. All this is at 0 K, for perfectly ordered crystals, without zero-point energy, spin–orbit coupling, a Hubbard U or long-range dispersion forces. VASP gives the energies, forces and stresses, and our own optimiser moves the atoms and the cell, with the stress corrected for the finite cutoff."}, "values": {"volume_Å3_per_atom": 25.16, "density_g_per_cm3": 3.01, "formation_energy_eV_per_atom": -0.953, "band_gap_eV": 1.27, "least_direct_gap_eV": 1.38, "magnetic_order": "none"}, "structure": {"origin_choice": 2, "cell": {"a": 5.687, "b": 12.838, "c": 22.057}, "sites": [["K", "16g", 0.125, 0.125, 0.4438], ["Ag", "8a", 0.125, 0.125, 0.125], ["V", "8b", 0.125, 0.125, 0.625], ["S", "32h", 0.0816, 0.2736, 0.9328]], "relaxed_in": "PBEsol", "starting_structure": "a measured one from the Crystallography Open Database", "before_relaxation": {"space_group": "Fddd", "origin_choice": 2, "cell": {"a": 5.807, "b": 12.939, "c": 22.296}, "sites": [["K", "16g", 0.125, 0.125, 0.4442], ["Ag", "8a", 0.125, 0.125, 0.125], ["V", "8b", 0.125, 0.125, 0.625], ["S", "32h", 0.0781, 0.2739, 0.9324]]}}, "measured": ["Measured at an unlisted temperature: a = 5.807 Å, b = 12.939 Å and c = 22.296 Å (Bensch and Dürichen, Chemische Berichte, 1996; COD 1509426). The relaxed volume is 3.9% smaller. In the measured cell, the relaxed fractional coordinates put every atom within 0.03 Å of its measured place."], "notes_on_the_results": {"notes": ["Relaxed K₂AgVS₄: space group Fddd, 16 atoms in the primitive cell, 25.16 Å³ per atom, 3.01 g/cm³", "Neighbours: K has 8 S at 3.23 to 3.64 Å. Ag has 4 S at 2.47 Å and 2 V at 2.84 Å [AgS₄ tetrahedron, angles 95 to 118°]. V has 4 S at 2.17 Å and 2 Ag at 2.84 Å [VS₄ tetrahedron, angles 106 to 114°]. S has 1 V at 2.17 Å, 1 Ag at 2.47 Å (V–S–Ag 75°) and 4 K at 3.23 to 3.64 Å. The shortest K–Ag distance is 3.82 Å and K–V 3.82 Å.", "Formation energy: −0.953 eV per atom, from bcc K (space group Im-3m), fcc Ag (space group Fm-3m), bcc V (space group Im-3m) and orthorhombic S₈ (space group Fddd).", "Magnetism: no moments survive from a start with parallel spins.", "Band gap (PBEsol): 1.27 eV, indirect, from a point near k = (0.48, 0, 0) to Γ. The least direct gap is 1.38 eV, at a point near k = (0.48, 0, 0). Here k is in the reciprocal axes of the conventional cell."]}, "run_times": {"this_calculation": ["VASP, PBEsol single point, 2 runs (16 atoms): 44 s (15 k-points, spin-polarised, light settings) and 2.1 min (81 k-points) on 32 vCPUs.", "The learned potential PET-OMat, finite-difference Hessian to precondition DFT's relaxation (16 atoms): 10 s on 4 vCPUs (AMD EPYC).", "VASP, PBEsol relaxation (16 atoms, 15 k-points, 4 steps): 96 s on 32 vCPUs (AMD EPYC).", "VASP, PBEsol single point with band energies (16 atoms, 20 k-points, bands at 102 k-points): 3.8 min on 32 vCPUs (Intel Xeon).", "Together these used 4.4 vCPU-hours."]}}